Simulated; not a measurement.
{"formula": "LaCrC", "space_group": "P4/nmm", "property": "orbital make-up of the electronic states", "method": {"name": "r²SCAN+rVV10, with Löwdin's projections of the states", "program": "our DFT code", "known_error": "In our tests on 61 crystals, our DFT code and VASP agreed within 0.05 eV on a centre and 1 point on a share nine times in ten, but another choice of orbitals often changes a share by 10 to 60% of itself, and typically moves a centre by 0.1 eV, or by 0.3 for an early metal's d and 0.7 for a metal's p."}, "notes": ["Our DFT code projects the states on free atoms' orbitals, made orthogonal by Löwdin's method, and our own script averages over energy, so counts and shares are approximate.", "A shell's centre is the mean energy of the middle 80% of its filled states, over all its element's atoms, and its marks are the means around their 10% and 90% points. Its count includes its share of the bonds, so a formally empty shell has one too.", "Energies are from the Fermi level, and states are counted down to −12 eV, or −17 for La 5d, Cr 3d and C 2p. A shell may have gaps between its marks, so its centre is a mean and needn't be a level. Weight in a distant band can pull a mark far out, and the centre too.", "Densities of states are of both spins, and are converged to about 5%, except beside narrow peaks and in dips. Those at the Fermi level are averaged over about 0.1 eV, so beside a steep edge they take in its tail.", "The rest of the states lies in shells that aren't named, such as most elements' outer s, or in no orbital, as between the atoms. Most metals' empty p shells aren't projected on, so their neighbours' counts and shares take in part of that weight.", "The d shell of La is wide enough to take in part of the neighbours' states, so its weight in the filled states and at the Fermi level can be too high.", "The f shell of La is empty in the free atom, so its count is mixed in from other states, and its weight in the filled states and at the Fermi level depends much on the projection.", "The remaining notes are on the crystal's structure and ground state.", "r²SCAN puts the magnetic metals Cr, Fe and Co too low in energy beside many of their compounds, so one that has been made can seem unstable, most of all where that element is among its competing phases.", "r²SCAN+rVV10 can give a metal moments that are too large, or that the real one lacks, and can choose the wrong order."], "values": {"filled_shells": {"La 5d": {"electrons_per_atom": 2.1, "centre_eV": -2.15, "lower_mark_eV": null, "upper_mark_eV": -0.2}, "La 4f": {"electrons_per_atom": 0.2, "centre_eV": -1.9, "lower_mark_eV": -5.7, "upper_mark_eV": -0.2}, "Cr 3d": {"electrons_per_atom": 5.0, "centre_eV": -2.61, "lower_mark_eV": -6.0, "upper_mark_eV": -0.7}, "C 2p": {"electrons_per_atom": 3.2, "centre_eV": -3.52, "lower_mark_eV": -5.0, "upper_mark_eV": -1.6}}, "states_at_the_fermi_level_per_eV_per_atom": 0.68, "mean_states_per_eV_per_atom_in_ranges_from_the_fermi_level": {"−1.5 to 0 eV": 0.71, "−0.3 to 0 eV": 0.69, "0 to 0.3 eV": 0.62, "0 to 1.5 eV": 0.89}, "shares_at_the_fermi_level_percent": {"La 5d": 43, "Cr 3d": 38, "C 2p": 6, "La 4f": 5, "the rest": 7}, "states_at_the_fermi_level_per_eV_per_atom_of_its_element": {"La 5d": 0.88, "La 4f": 0.11, "Cr 3d": 0.77, "C 2p": 0.12}}, "structure": {"origin_choice": 2, "cell": {"a": 3.391, "c": 9.175}, "sites": [["La", "2c", 0.25, 0.25, 0.29], ["Cr", "2a", 0.75, 0.25, 0], ["C", "2c", 0.25, 0.25, 0.8637]], "relaxed_in": "r²SCAN+rVV10", "starting_structure": "a calculated one from the Alexandria database"}, "ground_state": {"method": "r²SCAN+rVV10", "program": "our DFT code", "energy_above_hull_meV_per_atom": 58, "magnetic_order": "antiferromagnetic"}, "notes_on_the_results": {"notes": ["Part of La 5d lies far down, among the s bands, which pull its lower mark down to −7.5 eV, so that isn't given as a value.", "Within 1.5 eV of the Fermi level the density of states, per eV and atom and averaged over about 0.1 eV, is highest (1.53) at +1.35 eV. Within 1.5 eV of the Fermi level it is lowest (0.46) at −0.80 eV."]}, "run_times": {"this_property": ["Our DFT code, r²SCAN+rVV10 single point with density of states (12 atoms, 363 k-points, 1,444-point k-mesh for the density of states, spin-polarised): 38 s on 16 vCPUs (AMD EPYC)."]}}